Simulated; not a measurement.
{"formula": "GaAlN2", "space_group": "I-42d", "property": "point defect", "of": {"defect": "Ga vacancy"}, "method": {"name": "HSE06 supercell at one k-point, with the atoms held where r²SCAN left them after a search in PBEsol, and corrected for its size", "program": "VASP 6.6.1, with our DFT code for the band gap and the permittivities, and pydefect 0.10.1 for the correction", "known_error": "This sort of defect wasn't checked systematically, but donors' levels deeper than 0.1 eV were 0.3 eV from measured ones on average, and anion vacancies' 0.5 eV; it binds localised holes less deeply than our study in r²SCAN, by up to 2 eV in the widest gaps."}, "notes": ["At a charge of −1 or above, the vacancy's holes can bond the anions around it in many ways. So further starting structures brought those anions together, or moved one towards the empty site. The most promising new structures, if any, were also relaxed in r²SCAN, and count where it finds them clearly lower. A still lower one isn't ruled out.", "The remaining notes are on the crystal's structure and ground state.", "The gap in r²SCAN is typically 20 to 30% too narrow, by our tests."], "caution": "Some of these results are doubtful; see the notes after them.", "structure": {"cell": {"a": 4.432, "c": 8.871}, "sites": [["Ga", "4a", 0, 0, 0], ["Al", "4b", 0, 0, 0.5], ["N", "8d", 0.2626, 0.25, 0.125]], "relaxed_in": "r²SCAN", "starting_structure": "a calculated one from the Alexandria database"}, "values": {"host_band_gap_eV": 4.23, "stable_charges": null, "transition_levels": [{"charges": "+3/+2", "above_valence_band_eV": null, "below_conduction_band_eV": null}, {"charges": "+2/-2", "above_valence_band_eV": null, "below_conduction_band_eV": null}, {"charges": "-2/-3", "above_valence_band_eV": 2.87, "below_conduction_band_eV": 1.36}]}, "ground_state": {"method": "r²SCAN", "program": "our DFT code", "energy_above_hull_meV_per_atom": 14, "magnetic_order": "none"}, "notes_on_the_results": {"notes": ["Charges from +3 to −3 were calculated, in a supercell of 80 atoms whose images lie 9.9 Å apart. There, at one mean-value k-point, away from Γ, VASP relaxed 34 defect structures with PBEsol, and then, with r²SCAN, the best at each charge that the defect held. A relaxation stops, often at its first step in the second functional, once it is predicted to gain under 4 meV more in the first or 8 meV in the second, and that gain is counted. One that runs out of steps may have up to 50 meV left. The size correction (after Kumagai and Oba) uses a static permittivity of 8.9.", "VASP then ran HSE06 on five of the defect's structures and on the perfect cell, with the atoms held. Those are the states that were stable in r²SCAN or might become so, and the hybrid hasn't tested any other charge. The valence-band top is the perfect cell's highest level, moved by r²SCAN's step from its k-point to the true top, and the gap of 4.2 eV is HSE06's by our DFT code.", "As the Fermi level rises through the gap, the defect's charge seems to go from +3 to +2, then −2, then −3. (+3/+2) isn't settled, and came out 1.23 eV above the valence-band top and 3.00 eV below the conduction-band bottom. (+2/−2) isn't settled: at a charge of +1, a further electron may well be held like the one before it, but this method can't show by how much. The charge of +2 may not be stable at all, since the state at a charge of −1 may lie lower. The charge of −2 may not be stable at all, since the state at a charge of +1 may lie lower. (−2/−3) lies 2.87 eV above the valence-band top and 1.36 eV below the conduction-band bottom.", "Counting from the valence-band top, the study from r²SCAN's energies, in the same gap, has (+3/+2) at 1.15 eV; (+2/−2) unsettled at 1.27 eV; (−2/−3) at 3.16 eV. That study's energy at a charge of −2 isn't plain r²SCAN's, whose self-interaction tends to spread a carrier. The trapped hole's energy is taken from its orbital, as calculated in the same structure without that carrier. Not all of that study's levels are settled.", "At a charge of −3, its 4 nearest N (at first 1.95 Å away) move about 0.15 Å outwards. At a charge of −2, with one unpaired electron and 74% of the atoms' spin on one N, its 4 nearest N (at first 1.95 Å away) move about 0.15 Å outwards. At a charge of +2, with one unpaired electron and 33% of the atoms' spin on one Ga and one N, one N atom nearby moves 2.1 Å, into the empty site, and then has 3 N at 1.56 to 1.59 Å. At a charge of +3, one N atom nearby moves 2.1 Å, into the empty site, and then has 3 N at 1.53 to 1.56 Å.", "With self-interaction taken out, the study in r²SCAN traps a hole 3.16 eV from the valence-band top, at a charge of −2. Methods can differ by half an eV or more on such a carrier, even on one structure.", "These further numbers aren't settled. By HSE06's own states, at +3, +2, −2 and −3, (+2/−2) lies 1.36 eV above the valence-band top.", "At a charge of +2 and +3 it has in effect become N on Ga's site beside a vacancy of N. No barrier to that change was calculated, so a plain vacancy may persist, with other levels. Only the nearest neighbours are listed, so longer bonds may be left out.", "The study in r²SCAN has these doubts, which the hybrid hasn't tested. With the Fermi level at the valence-band top, Al on Ga's site and a distant vacancy of Al together cost 0.8 eV less, so there this vacancy may turn into such a pair.", "HSE06 often makes so wide a gap too narrow, by a few tenths of an eV or, in the widest, by over 2 eV, so levels may lie further from one edge or both than is given, and one just inside the true gap may be missed.", "The remaining notes are on the crystal's structure and ground state.", "Another structure of this formula, one from the Materials Project in space group P3m1, lies 6 meV per atom below the crystal."]}, "run_times": {"this_property": ["Our DFT code, r²SCAN single point (8 atoms, 5×5×5 k-mesh): 5 s on 4 vCPUs (AMD EPYC).", "Our DFT code, HSE06 single point with band energies (8 atoms, 75 k-points, bands at 1 k-point): 14 s on 16 vCPUs (AMD EPYC).", "Our DFT code, r²SCAN single point with band energies (8 atoms, 245 k-points, bands at 4 k-points): 5 s on 4 vCPUs (AMD EPYC).", "Our DFT code, r²SCAN DFPT Γ-point phonons, permittivity and Born charges with their ground state (8 atoms, 5×5×5 k-mesh, further k-points of its own for the field's response): 22 s on 4 vCPUs (AMD EPYC).", "pydefect, finite-size charge corrections, 49 runs: 1 to 5 s each on 4 vCPUs, summing to 2.0 min.", "Its runs, timed or not, include those on the perfect crystal, and the semilocal search for the defect's structures."]}}